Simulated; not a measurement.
{"formula": "RbTlSiSeS2", "space_group": "C2/m", "property": "electric field gradients and quadrupole couplings", "method": {"name": "r²SCAN+rVV10", "program": "dft", "known_error": "In our tests on 74 crystals, 83 quadrupole couplings of various elements lay typically 10% from the measured ones, and within 25% four times in five, though small ones can be far off."}, "notes": ["The gradients are for atoms at rest. Vzz is the tensor's principal value of largest size. A coupling is the size of eQVzz/h, for the isotope's tabulated quadrupole moment Q (Stone, IAEA, INDC(NDS)-0833, 2021). A site's number counts its element's sites in the structure's order.", "Spin–orbit coupling is left out, which can move the gradients at and beside Tl. In our tests it moved some heavy elements' by next to nothing, and Bi's in Bi₂Se₃ by over half.", "We haven't compared a gradient at Tl with measurement, so the known error doesn't cover it.", "The remaining notes are on the crystal's structure and ground state.", "The gap in r²SCAN+rVV10 is typically 20 to 30% too narrow, by our tests."], "caution": "Some of these results are doubtful; see the notes after them.", "values": {"sites": {"Rb": {"Vzz_1e21_V_per_m2": 2.39, "asymmetry": 0.16, "Vzz_axis": "at 50° to its shortest bond (to S)", "isotope": "87Rb", "quadrupole_coupling_size_MHz": 7.73, "highest_NQR_line_MHz": 3.88}, "Tl": {"Vzz_1e21_V_per_m2": -7.94, "asymmetry": 0.46}, "Si": {"Vzz_1e21_V_per_m2": -2.52, "asymmetry": 0.96}, "Se": {"Vzz_1e21_V_per_m2": 23.8, "asymmetry": 0.15}, "S1": {"Vzz_1e21_V_per_m2": -11.3, "asymmetry": 0.67, "isotope": "33S", "quadrupole_coupling_size_MHz": 19.0, "highest_NQR_line_MHz": 10.2}, "S2": {"Vzz_1e21_V_per_m2": 10.7, "asymmetry": 0.27, "isotope": "33S", "quadrupole_coupling_size_MHz": 17.9, "highest_NQR_line_MHz": 9.06}}}, "structure": {"cell": {"a": 13.039, "b": 6.767, "c": 9.55, "beta": 125.17}, "sites": [["Rb", "4i", 0.2158, 0, 0.8345], ["Tl", "4i", 0.4018, 0, 0.6076], ["Si", "4i", 0.1127, 0, 0.1782], ["Se", "4i", 0.1068, 0, 0.4069], ["S", "4g", 0, 0.2387, 0], ["S", "4i", 0.2933, 0, 0.2364]], "relaxed_in": "r²SCAN+rVV10", "starting_structure": "a calculated one from the Open Quantum Materials Database"}, "ground_state": {"method": "r²SCAN+rVV10", "program": "dft", "energy_above_hull_meV_per_atom": 2, "magnetic_order": "none"}, "notes_on_the_results": {"notes": ["Where the asymmetry is near 1, Vzz's sign and axis say little."]}, "run_times": {"this_property": ["r²SCAN+rVV10 single point with electric field gradients (12 atoms, 120 k-points): 13 s on 16 vCPUs (Intel Xeon)."]}}